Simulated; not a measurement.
{"formula": "Sr2PdH4", "space_group": "Pnma", "property": "electronic permittivity and Born charges", "method": {"name": "HSE06 perturbation theory, with the ions held, on the structure from r²SCAN", "program": "dft", "known_error": "In our tests of HSE06 on 19 crystals without moments, the electronic permittivity was typically 2% from the measured one, and at worst 35% too low."}, "notes": ["The indices and the reflectance, at normal incidence, hold well below the gap and above the vibrations, and the polarisability is by Clausius and Mossotti's relation. A single permittivity is a mean over directions, and the single index and the reflectance follow from the mean electronic permittivity. The principal indices are listed lowest first, and the birefringence is their spread.", "Tensors have x along a and y in the plane of a and b, and a Born tensor is that of the atom at its site's listed position, with a row for each direction of the field. An element's sites are numbered in the structure's order.", "The structure's stability wasn't tested in HSE06.", "The remaining notes are on the crystal's structure and ground state.", "The gap in r²SCAN is typically 20 to 30% too narrow, by our tests."], "caution": "Some of these results are doubtful; see the notes after them.", "values": {"electronic_permittivity": 5.58, "refractive_index": 2.36, "principal_refractive_indices": [2.346, 2.349, 2.394], "birefringence": 0.049, "reflectance_below_the_gap": 0.164, "electronic_polarisability_Å3_per_formula_unit": 14.6, "electronic_permittivity_tensor": [[5.52, 0, 0], [0, 5.73, 0], [0, 0, 5.5]], "born_charges_e": [{"site": "Sr1", "mean": 2.14, "tensor": [[2.07, 0, 0.08], [0, 2.23, 0], [0.04, 0, 2.12]]}, {"site": "Sr2", "mean": 2.16, "tensor": [[2.21, 0, -0.13], [0, 2.13, 0], [0.01, 0, 2.15]]}, {"site": "Pd", "mean": -1.4, "tensor": [[-1.32, 0, 0.2], [0, -1.38, 0], [0.16, 0, -1.49]]}, {"site": "H1", "mean": -0.76, "tensor": [[-0.67, 0, -0.15], [0, -0.65, 0], [-0.15, 0, -0.94]]}, {"site": "H2", "mean": -0.75, "tensor": [[-0.97, 0, 0.05], [0, -0.69, 0], [0, 0, -0.59]]}, {"site": "H3", "mean": -0.7, "tensor": [[-0.66, 0.08, 0.04], [0.14, -0.81, -0.15], [0.02, -0.11, -0.63]]}]}, "structure": {"cell": {"a": 7.614, "b": 5.49, "c": 9.693}, "sites": [["Sr", "4c", 0.0102, 0.25, 0.1689], ["Sr", "4c", 0.3502, 0.25, 0.9081], ["Pd", "4c", 0.2602, 0.25, 0.5835], ["H", "4c", 0.1766, 0.25, 0.4107], ["H", "4c", 0.4908, 0.25, 0.6013], ["H", "8d", 0.1751, 0.5162, 0.6571]], "relaxed_in": "r²SCAN", "starting_structure": "a calculated one from the Materials Project"}, "ground_state": {"method": "r²SCAN", "program": "dft", "energy_above_hull_meV_per_atom": 0, "magnetic_order": "none"}, "notes_on_the_results": {"notes": ["Those differ slightly, which adds to the error of any difference between the runs, and can by itself fail a check.", "The field's k-mesh was a little too coarse. So HSE06's response is corrected by two thirds of the change that r²SCAN shows from that mesh to a converged one, since HSE06's electronic permittivity changed by about that share in our tests. Uncorrected, the mean electronic permittivity is 5.44."]}, "run_times": {"this_property": ["HSE06 single point (28 atoms, 12 k-points): 17 s on 16 vCPUs (Intel Xeon).", "HSE06 DFPT permittivity and Born charges with their ground state (28 atoms, 12 k-points): 14 min on 16 vCPUs (AMD EPYC).", "r²SCAN DFPT permittivity and Born charges with their ground state (28 atoms, 12 k-points): 74 s on 16 vCPUs (Intel Xeon).", "r²SCAN DFPT permittivity and Born charges with their ground state (28 atoms, 54 k-points, further k-points of its own for the field's response): 29 s on 16 vCPUs (AMD EPYC).", "Together these used 4.1 vCPU-hours."]}}